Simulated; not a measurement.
{"formula": "InTiVI6", "space_group": "C2", "property": "magnetic ground state among collinear orders", "method": {"name": "r²SCAN+U+rVV10 (U = 1.4 eV on Ti and 1 eV on V)", "program": "dft", "known_error": "On oxides and halides with a U in our tests, it told rightly whether a magnet has a net moment or is an antiferromagnet in 158 of 184, missed measured ordered moments by 0.3 μB on average, and gave an order to 10 of 11 that really have none. Its competing phases and elements may have used any of our builds. Put on one zero, their energies agreed within 0.13 meV per atom in nine of ten, but about one magnetic run in fifty ended in another state."}, "notes": ["The moments are spins alone, and a site's is that within a sphere whose radius is about 0.4 of its atom's shortest bond.", "A label such as I2 counts that element's sites, in the structure's order.", "The values with spin–orbit coupling rest on a further run, with no atom moved and the spins started along c. All the others leave it out.", "The crystal's structure is within 0.1 Å of space group P312.", "In our tests on five chlorides and bromides, the gap in r²SCAN with a U was up to 1.5 eV too narrow.", "With a U, an order of the d orbitals can distort a crystal far more than it really does."], "caution": "Some of these results are doubtful; see the notes after them.", "values": {"magnetic_order": "ferromagnetic", "kind_of_order_is_decided_in_this_method": false, "net_moment_μB_per_formula_unit": 4.0, "magnetisation_T": 0.14, "site_moments_μB": {"Ti": 1.02, "V": 2.67, "I2": -0.03}, "with_spin_orbit": {"sizes_of_spin_moments_μB": {"Ti": 1.02, "V": 2.68}, "net_spin_moment_μB_per_formula_unit": 4.01}, "without_it_on_the_same_k_points": {"sizes_of_spin_moments_μB": {"Ti": 1.02, "V": 2.67}, "net_spin_moment_μB_per_formula_unit": 4.0}, "list_of_orders": [{"order": "parallel spins", "energy_meV_per_magnetic_atom": 0}, {"order": "spins opposed in none of the Ti–V pairs at 4.23 Å, none at 4.26 Å and all of the Ti–Ti pairs at 7.26 Å", "energy_meV_per_magnetic_atom": 0.6}, {"order": "spins opposed in none of the Ti–V pairs at 4.23 Å, all at 4.26 Å and all of the Ti–Ti pairs at 7.26 Å", "energy_meV_per_magnetic_atom": 2.1}, {"order": "spins opposed in all of the Ti–V pairs at 4.23 Å, none at 4.26 Å and all of the Ti–Ti pairs at 7.26 Å", "energy_meV_per_magnetic_atom": 12.5}, {"order": "Ti opposed to V (spins opposed in all of the Ti–V pairs at 4.23 Å, all at 4.26 Å and none of the Ti–Ti pairs at 7.26 Å)", "energy_meV_per_magnetic_atom": 14.2}]}, "structure": {"cell": {"a": 7.353, "b": 12.709, "c": 7.264, "beta": 90.12}, "sites": [["In", "2a", 0, 0, 0], ["Ti", "2b", 0, 0.334, 0.5], ["V", "2b", 0, 0.6696, 0.5], ["I", "4c", 0.1327, 0.5007, 0.7228], ["I", "4c", 0.1823, 0.1864, 0.7232], ["I", "4c", 0.1866, 0.8172, 0.7271]], "relaxed_in": "r²SCAN+U+rVV10 (U = 1.4 eV on Ti and 1 eV on V)", "starting_structure": "a calculated one from the Alexandria database"}, "ground_state": {"method": "r²SCAN+U+rVV10", "program": "dft", "energy_above_hull_meV_per_atom": 56}, "notes_on_the_results": {"notes": ["By their coarse meshes of k-points, the list's energies can be several meV off.", "The crystal's relaxation began in space group P312 with 9 atoms in the primitive cell, and didn't keep that symmetry.", "The magnetic order is undecided, since the lowest states are too close to rank with confidence. One of them has opposed spins and no net moment, and the values are for another.", "This is the lowest state found from 14 collinear starts. The list's distances and energies, per Ti or V atom, are from rougher runs with fewer k-points, on the structure relaxed from parallel spins. With the full k-points, and relaxed only where that promised a gain, the best other state lies 0.6 meV per Ti or V atom higher. The gap depends on the order: in r²SCAN+U+rVV10 and on the same k-points, another state, with opposed spins and no net moment, has a gap that is 0.06 eV wider. The list leaves out further states, from +2.3 up.", "The electrons with a U may settle in several states, and this is the lowest that a search found in this cell. The orbitals with a U have less symmetry than the starting structure, and the atoms were free to follow."]}}